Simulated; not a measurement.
{"material": "Fe(110) on In₂O₃(110) (bixbyite structure)", "family": "metal films on oxides and halides", "design": {"metal": "Fe(110)", "substrate": "In2O3(110)"}, "interface": "Fe(110) on In₂O₃(110) (bixbyite structure)", "metal_structure": "bcc", "model": "A clean film on a clean face, at 0 K. It is strained to a common cell with at least six of its atoms to a layer, and never to a smaller one or a multiple of that, even where the two lattices match, so it usually meets the face at many different sites. The work of adhesion is the work to part them, or twice the metal's surface energy if that is less. The contact angle follows from it by the Young–Dupré equation.", "method": "r²SCAN+rVV10 with PAW at 450 eV, in the DFT code. The learned potential PET-MAD searched for the face's reconstruction and the film's placing, and DFT relaxed the lowest that it found, with the ceramic's lower half held and the film's outer layers rigid. There is no dipole correction. Each material's crystal and surface energy, and an insulator's band edges, were calculated once beforehand, and aren't among this design's timed runs.", "check_against_measurements": {"summary": "The work of adhesion was compared with published wetting, mostly read at second hand (Harding 1970, Ogino 1973, Li 1992, Gladkikh 2015, and others). Nearly all is of liquid drops, whose works were divided by 0.78, the median ratio of the liquids' measured tensions to the calculated surface energies. On 46 pairs, changes were 0.73 J/m² off, against 0.84 for predicting none, but changes of substrate alone were no better than predicting none, and Fe, Co and Ni on silica came out about 1 J/m² too low. So the least change is supported only for a change of metal. A single contact angle, fitted to all pairs, does better, at 0.60. Pairs that reacted in the laboratory were left out, though some are allowed here, such as Ti on MgO. The angle was not scored, and the height and the barrier are unchecked. Three pairs that were found later, on Y₂O₃ and BaTiO₃, were missed by 0.4 to 0.6 J/m², and leave those figures nearly as they are. Only 16 of the listed crystals were compared, so the rest are unchecked, as are films of Sb, Bi and compounds.", "properties": {"work of adhesion": {"bar": "missed, with an error in a change of 0.73 J/m² where at most 0.45 was allowed, and 73% of signs right where 80% were needed", "least_change_taken_as_resolved": "0.8 J/m²"}}, "failed": {"a work of adhesion's change between two substrates": "an error in a change of 0.68 J/m², against a bar of 0.45 and 0.60 for predicting no change"}}, "warnings": ["A barrier below about 1 eV may be no barrier at all, since r²SCAN's Fermi level stops near its own conduction edge, which lies up to 0.8 eV below HSE06's.", "PET-MAD has no spin and distorts iron films, so this placing is little better than random. A defect left in the film can lower the work by about 0.25 J/m².", "The pair was screened for reactions by a potential with no spin, which can miss this metal's."], "caution": "Some of these results are doubtful; see the notes after them.", "work_of_adhesion_J_per_m2": 2.3, "work_to_part_J_per_m2": 2.3, "work_to_part_before_sides_relax_J_per_m2": 4.19, "work_to_part_by_PET_MAD_J_per_m2": 2.4, "given_back_as_sides_relax_J_per_m2": {"film": 0.25, "ceramic": 1.64}, "contact_angle_degrees": 101, "metal_surface_energy_J_per_m2": 2.84, "ceramic_surface_energy_mean_of_both_faces_J_per_m2": 1.53, "first_layer_above_highest_ceramic_atom_angstrom": 1.28, "first_layer_to_nearest_ceramic_atom": {"Fe–O": {"least_angstrom": 1.91, "mean_angstrom": 2.36, "film_atoms": 12, "film_atoms_near_the_least": 9, "near_means_within_angstrom": 0.35}, "Fe–In": {"least_angstrom": 2.5, "mean_angstrom": 2.78, "film_atoms": 12, "film_atoms_near_the_least": 8, "near_means_within_angstrom": 0.35}}, "in_the_top_angstrom_of_a_cell_of_the_bare_face": "6 O and 4 In", "area_angstrom2": 72.5, "film_principal_strains": [0.0242, 0.0242], "angle_as_laid_between_film_shortest_in_plane_bond_and_face_shortest_repeat_degrees": 15.8, "k_mesh": [3, 3, 1], "electron_barrier_with_HSE06_edges_eV": -0.42, "ceramic_HSE06_gap_on_its_mesh_eV": 2.65, "barrier_range_over_the_middle_atoms_eV": 0.63, "barrier_definition": "The bulk's HSE06 conduction edge, lined up on the electrostatic potential at the slab's middle atoms, less the slab's r²SCAN+rVV10 Fermi level. The range is the span of those atoms' line-ups. That span is between single sites of a thin, relaxed slab, and isn't the mean's error. In 173 test designs the innermost atoms alone moved the mean by at most about 0.25 eV.", "bulk_HSE06_and_r2SCAN_edges_seconds_on_16_CPUs": 905, "structure_relaxed_by_PET_MAD": {"cell_angstrom": [[-2.924, 8.27, 0.0], [-8.772, 0.0, 0.0], [0.0, 0.0, 31.404]], "elements": ["O", "O", "In", "O", "In", "In", "O", "In", "O", "O", "In", "O", "O", "O", "In", "In", "O", "O", "O", "In", "O", "O", "In", "O", "In", "In", "O", "In", "O", "O", "In", "O", "O", "O", "In", "In", "O", "O", "O", "In", "O", "O", "In", "O", "In", "In", "O", "In", "O", "O", "In", "O", "O", "O", "In", "In", "O", "O", "O", "In", "O", "O", "In", "O", "In", "In", "O", "In", "O", "O", "In", "O", "O", "O", "In", "In", "O", "O", "O", "In", "Fe", "Fe", "Fe", "Fe", "Fe", "Fe", "Fe", "Fe", "Fe", "Fe", "Fe", "Fe", "Fe", "Fe", "Fe", "Fe", "Fe", "Fe", "Fe", "Fe", "Fe", "Fe", "Fe", "Fe", "Fe", "Fe", "Fe", "Fe", "Fe", "Fe", "Fe", "Fe", "Fe", "Fe", "Fe", "Fe", "Fe", "Fe", "Fe", "Fe", "Fe", "Fe", "Fe", "Fe", "Fe", "Fe", "Fe", "Fe"], "positions_angstrom": [[-2.297, 0.1, 5.5], [-5.029, 2.054, 5.558], [-7.102, 1.827, 5.794], [-2.67, 5.756, 5.714], [-7.319, 8.248, 5.914], [-10.227, 4.133, 5.922], [-9.108, 2.392, 5.707], [-4.64, 6.4, 6.093], [-6.766, 6.178, 6.046], [-9.488, 8.102, 6.023], [-1.639, 1.166, 7.237], [-9.19, 5.175, 7.426], [-6.83, 2.932, 7.524], [-2.48, 3.176, 7.482], [-4.596, 2.817, 7.577], [-10.438, 6.943, 7.495], [-4.889, 4.915, 7.729], [-3.763, 0.78, 7.808], [-3.724, 7.526, 7.733], [-7.096, 5.075, 7.827], [-9.633, 8.266, 9.02], [-0.692, 1.842, 9.082], [-10.03, 3.982, 9.168], [-6.516, 6.555, 9.336], [-7.315, 2.078, 9.428], [-4.37, 6.202, 9.388], [-2.23, 5.849, 9.417], [-4.593, 0.147, 9.639], [-5.168, 2.296, 9.661], [-7.938, 4.162, 9.713], [-10.425, 7.364, 10.9], [-4.986, 4.893, 11.02], [-2.061, 3.374, 11.035], [-3.862, 7.481, 11.066], [-1.264, 1.314, 11.177], [-7.112, 5.449, 11.177], [-3.351, 0.905, 11.279], [-7.818, 1.244, 11.336], [-8.344, 7.261, 11.34], [-4.188, 2.961, 11.419], [-8.068, 4.238, 12.674], [-10.726, 6.231, 12.71], [-4.179, 6.064, 12.701], [-5.416, 1.906, 12.954], [-1.454, 4.13, 12.967], [-4.368, -0.005, 12.951], [-6.261, 6.358, 13.058], [-7.508, 2.193, 13.214], [-0.946, 2.03, 13.258], [-3.608, 4.03, 13.363], [-7.494, 5.289, 14.51], [-3.337, 1.001, 14.636], [-3.844, 6.996, 14.614], [-8.304, 7.32, 14.68], [-10.397, 6.974, 14.716], [-4.594, 2.821, 14.775], [-7.85, 0.814, 14.942], [-9.63, 4.866, 14.945], [-6.719, 3.384, 14.985], [-1.264, 0.877, 15.003], [-3.796, 4.035, 16.493], [-6.405, 5.956, 16.314], [-7.057, 8.064, 16.291], [-9.601, 2.382, 16.631], [-4.276, 6.173, 16.544], [-7.411, 2.148, 16.614], [-5.299, 1.556, 16.454], [-1.642, 4.308, 16.832], [-10.936, 6.462, 16.804], [-2.023, -0.087, 16.892], [-4.62, 2.62, 18.089], [-7.859, 0.907, 18.332], [-7.841, 7.617, 18.283], [-6.612, 3.42, 18.197], [-6.926, 5.518, 18.33], [-1.287, 1.164, 18.422], [-9.015, 5.026, 18.267], [-3.89, 6.469, 19.221], [-2.661, 3.968, 19.08], [-9.944, 7.172, 18.523], [-5.191, 5.842, 20.385], [-7.425, 7.266, 20.263], [-9.951, 7.489, 21.037], [-12.584, 7.819, 20.585], [-6.042, 9.194, 20.33], [-8.436, 9.475, 20.425], [-10.849, 9.904, 20.214], [-13.304, 11.31, 20.327], [-6.904, 11.619, 20.31], [-9.432, 11.918, 20.26], [-8.838, 4.793, 20.175], [-11.351, 5.464, 20.197], [-5.067, 4.316, 22.078], [-7.307, 5.345, 21.88], [-9.774, 5.601, 22.091], [-12.267, 6.311, 22.188], [-5.826, 7.422, 21.965], [-8.135, 8.014, 22.281], [-11.092, 8.867, 22.161], [-13.358, 9.578, 22.027], [-7.04, 10.18, 22.121], [-9.478, 10.598, 22.079], [-11.723, 11.468, 22.0], [-14.33, 12.183, 22.159], [-4.908, 6.111, 23.886], [-7.344, 6.8, 23.886], [-9.781, 7.489, 23.886], [-12.217, 8.179, 23.886], [-5.882, 8.868, 23.886], [-8.319, 9.557, 23.886], [-10.755, 10.246, 23.886], [-13.192, 10.935, 23.886], [-6.857, 11.624, 23.886], [-9.293, 12.314, 23.886], [-8.806, 4.733, 23.886], [-11.242, 5.422, 23.886], [-4.42, 4.733, 25.904], [-6.857, 5.422, 25.904], [-9.293, 6.111, 25.904], [-11.73, 6.8, 25.904], [-5.395, 7.489, 25.904], [-7.831, 8.179, 25.904], [-10.268, 8.868, 25.904], [-12.704, 9.557, 25.904], [-6.369, 10.246, 25.904], [-8.806, 10.935, 25.904], [-11.242, 11.624, 25.904], [-13.679, 12.314, 25.904]]}, "structure_relaxed_by_DFT": {"cell_angstrom": [[-2.924, 8.27, 0.0], [-8.772, 0.0, 0.0], [0.0, 0.0, 31.404]], "elements": ["O", "O", "In", "O", "In", "In", "O", "In", "O", "O", "In", "O", "O", "O", "In", "In", "O", "O", "O", "In", "O", "O", "In", "O", "In", "In", "O", "In", "O", "O", "In", "O", "O", "O", "In", "In", "O", "O", "O", "In", "O", "O", "In", "O", "In", "In", "O", "In", "O", "O", "In", "O", "O", "O", "In", "In", "O", "O", "O", "In", "O", "O", "In", "O", "In", "In", "O", "In", "O", "O", "In", "O", "O", "O", "In", "In", "O", "O", "O", "In", "Fe", "Fe", "Fe", "Fe", "Fe", "Fe", "Fe", "Fe", "Fe", "Fe", "Fe", "Fe", "Fe", "Fe", "Fe", "Fe", "Fe", "Fe", "Fe", "Fe", "Fe", "Fe", "Fe", "Fe", "Fe", "Fe", "Fe", "Fe", "Fe", "Fe", "Fe", "Fe", "Fe", "Fe", "Fe", "Fe", "Fe", "Fe", "Fe", "Fe", "Fe", "Fe", "Fe", "Fe", "Fe", "Fe", "Fe", "Fe"], "positions_angstrom": [[-2.297, 0.1, 5.5], [-5.029, 2.054, 5.558], [-7.102, 1.827, 5.794], [-2.67, 5.756, 5.714], [-7.319, 8.248, 5.914], [-10.227, 4.133, 5.922], [-9.108, 2.392, 5.707], [-4.64, 6.4, 6.093], [-6.766, 6.178, 6.046], [-9.488, 8.102, 6.023], [-1.639, 1.166, 7.237], [-9.19, 5.175, 7.426], [-6.83, 2.932, 7.524], [-2.48, 3.176, 7.482], [-4.596, 2.817, 7.577], [-10.438, 6.943, 7.495], [-4.889, 4.915, 7.729], [-3.763, 0.78, 7.808], [-3.724, 7.526, 7.733], [-7.096, 5.075, 7.827], [-9.633, 8.266, 9.02], [-0.692, 1.842, 9.082], [-10.03, 3.982, 9.168], [-6.516, 6.555, 9.336], [-7.315, 2.078, 9.428], [-4.37, 6.202, 9.388], [-2.23, 5.849, 9.417], [-4.593, 0.147, 9.639], [-5.168, 2.296, 9.661], [-7.938, 4.162, 9.713], [-10.425, 7.364, 10.9], [-4.986, 4.893, 11.02], [-2.061, 3.374, 11.035], [-3.862, 7.481, 11.066], [-1.264, 1.314, 11.177], [-7.112, 5.449, 11.177], [-3.351, 0.905, 11.279], [-7.818, 1.244, 11.336], [-8.344, 7.261, 11.34], [-4.188, 2.961, 11.419], [-8.076, 4.238, 12.654], [-10.731, 6.219, 12.686], [-4.184, 6.061, 12.721], [-5.419, 1.923, 12.936], [-1.46, 4.122, 12.986], [-4.38, 0.007, 12.95], [-6.267, 6.362, 13.031], [-7.502, 2.195, 13.215], [-0.945, 2.022, 13.233], [-3.614, 4.023, 13.363], [-7.498, 5.289, 14.492], [-3.354, 1.017, 14.594], [-3.844, 6.974, 14.622], [-8.324, 7.319, 14.64], [-10.412, 6.956, 14.706], [-4.599, 2.838, 14.8], [-7.85, 0.803, 14.911], [-9.63, 4.857, 14.946], [-6.729, 3.378, 14.955], [-1.275, 0.854, 14.96], [-3.81, 4.056, 16.529], [-6.378, 5.95, 16.241], [-7.092, 8.082, 16.249], [-9.636, 2.388, 16.564], [-4.263, 6.209, 16.655], [-7.411, 2.13, 16.589], [-5.263, 1.611, 16.498], [-1.666, 4.309, 16.876], [-10.913, 6.462, 16.767], [-2.068, -0.064, 16.802], [-4.617, 2.726, 18.166], [-7.98, 0.922, 18.283], [-7.86, 7.518, 18.148], [-6.676, 3.387, 18.173], [-6.997, 5.476, 18.191], [-1.395, 1.184, 18.292], [-9.05, 4.967, 18.316], [-3.953, 6.508, 19.054], [-2.615, 3.884, 19.154], [-9.964, 7.229, 18.448], [-5.254, 6.009, 20.365], [-7.544, 7.08, 20.285], [-9.92, 7.503, 20.928], [-12.382, 7.98, 20.451], [-5.954, 8.976, 20.49], [-8.38, 9.553, 20.586], [-10.829, 10.017, 20.175], [-13.312, 11.039, 20.444], [-6.965, 11.611, 20.553], [-9.415, 12.111, 20.318], [-8.989, 4.869, 20.264], [-11.461, 5.459, 20.364], [-4.592, 4.734, 22.437], [-6.987, 5.414, 22.303], [-9.39, 5.993, 22.506], [-11.884, 6.776, 22.452], [-5.556, 7.486, 22.405], [-7.968, 8.168, 22.483], [-10.469, 8.996, 22.504], [-12.858, 9.557, 22.375], [-6.501, 10.249, 22.479], [-8.948, 10.954, 22.435], [-11.37, 11.605, 22.297], [-13.825, 12.328, 22.423], [-5.07, 6.103, 24.419], [-7.506, 6.792, 24.419], [-9.943, 7.481, 24.419], [-12.38, 8.171, 24.419], [-6.044, 8.86, 24.419], [-8.481, 9.549, 24.419], [-10.918, 10.238, 24.419], [-13.354, 10.927, 24.419], [-7.019, 11.616, 24.419], [-9.456, 12.306, 24.419], [-8.968, 4.725, 24.419], [-11.405, 5.414, 24.419], [-4.583, 4.725, 26.437], [-7.019, 5.414, 26.437], [-9.456, 6.103, 26.437], [-11.892, 6.792, 26.437], [-5.557, 7.481, 26.437], [-7.994, 8.171, 26.437], [-10.43, 8.86, 26.437], [-12.867, 9.549, 26.437], [-6.532, 10.238, 26.437], [-8.968, 10.927, 26.437], [-11.405, 11.616, 26.437], [-13.842, 12.306, 26.437]]}, "notes_on_the_results": {"known_limit": "The size of a negative barrier is unsure. Such a value says only that this method finds no barrier, with r²SCAN+rVV10's Fermi level above even HSE06's bulk conduction edge. Electrons can then enter the ceramic and bend its bands over 1 to 3 nm, so the value depends on the depth at which it's read, which here is the middle of a thin slab. On TiO₂ and titanates, and less so on NaTaO₃ and WO₃, a negative value may come more from the line-up than from bending, as it depends on which atoms place the edge. Which atoms place the edge correctly wasn't established.", "warnings": ["The ceramic's top, from which the height is taken, is at its highest O, and 0.64 Å above the bare face's. Of the atoms in its outer 1 Å, 2 of 6 O have risen by 0.57 to 0.64 Å and 2 of 4 In have risen by 0.12 to 0.17 Å. The rest have kept their heights within 0.1 Å.", "Relaxed from where they part, the two sides would give 2.57 J/m². The work to part is less, since a side lies lower when it's relaxed as it was first made."]}, "run_times": ["search of a film's placings with PET-MAD (128 atoms): 115 s on 16 vCPUs (Intel Xeon).", "r²SCAN+rVV10 relaxation of a slab (128 atoms): 1,023 s on 60 vCPUs (AMD EPYC).", "r²SCAN+rVV10 relaxation of a slab, 4 runs (48 to 80 atoms): 215 to 1,007 s each on 16 vCPUs (AMD EPYC, Intel Xeon).", "r²SCAN+rVV10 levels of a slab (128 atoms): 147 s on 60 vCPUs (AMD EPYC)."]}